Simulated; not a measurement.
{"formula": "BaSr(SO4)2", "space_group": "P-3m1", "property": "large polarons", "method": {"name": "r²SCAN, by Fröhlich's model and Feynman's solution of it, from the band masses, the Born charges and the vibrations at Γ", "program": "dft", "known_error": "In our tests on six simple semiconductors and halides, the electrons' coupling lay within 20% of the value that follows from measurements in five (listed by Devreese, arXiv:cond-mat/0004497) and was half of it in CuCl (whose measured phonon we took from memory), and holes, edges of d or f bands and compounds of Pb, Bi or Po weren't tested."}, "notes": ["Masses are in electron masses, at the polar phonons' energy from each band edge, and α is the Fröhlich coupling. The model leaves out short-range forces, which can trap a carrier whatever its α.", "The remaining notes are on the crystal's structure and ground state.", "The gap in r²SCAN is typically 20 to 30% too narrow, by our tests."], "caution": "Some of these results are doubtful; see the notes after them.", "values": {"electron_frohlich_coupling": null, "electron_polaron_binding_meV": null, "electron_polaron_mass_m_e": null, "hole_frohlich_coupling": null, "hole_polaron_binding_meV": null, "hole_polaron_mass_m_e": null, "mean_longitudinal_polar_phonon_meV": null}, "structure": {"cell": {"a": 5.41, "c": 8.032}, "sites": [["Ba", "1a", 0, 0, 0], ["Sr", "1b", 0, 0, 0.5], ["S", "2d", "1/3", "2/3", 0.2185], ["O", "2d", "1/3", "2/3", 0.035], ["O", "6i", 0.1845, 0.8155, 0.2806]], "relaxed_in": "r²SCAN", "starting_structure": "a calculated one from the Alexandria database"}, "ground_state": {"method": "r²SCAN", "program": "dft", "energy_above_hull_meV_per_atom": 62, "magnetic_order": "none"}, "notes_on_the_results": {"notes": ["A vibration at Γ is too near zero to tell whether the crystal would distort. It lies at 30i cm⁻¹, and its kinetic energy is 100% O.", "ε∞ is 2.36. What follows is for the undistorted crystal, and leaves out any vibration that stays imaginary with the long wave's own field. By the others, 1/ε∞ − 1/ε₀, as a mean over directions, is 0.316. The longitudinal polar modes that screen most lie between 5 and 148 meV. One mean stands for them only roughly. Of all this, only ε∞ counts as a value.", "Electrons, at Γ: the conductivity mass is 0.68, and α uses ⟨√m⟩² = 0.68. Summed over the polar modes, α is 6.55, and with a mean phonon of 29 meV the length √(ħ/2mω) is 13.9 Å. The polaron is bound by 216 meV, and its mass is 7.1. The polaron's binding and mass are unsure, since so strongly coupled a carrier may well trap itself and hop, which a large polaron's model doesn't describe. None of these numbers for the electrons counts as a value, since the crystal may distort.", "Holes, at Γ: the conductivity mass is 2.9, and α uses ⟨√m⟩² = 3.6, over 2 bands. Summed over the polar modes, α is 14.27, and with a mean phonon of 30 meV the length √(ħ/2mω) is 6.0 Å. The polaron is bound by 729 meV, and its mass is 9100. With the band's anisotropy, the coupling is taken to add to the polaron's mass as α = 20.61 would in a round band. The bands' mixing, which is left out, would make the polaron heavier. By direction and band, the masses run from about 1.5 to 48 or more, so one mass stands for them only roughly. The polaron's binding and mass are unsure, since so strongly coupled a carrier may well trap itself and hop, which a large polaron's model doesn't describe. Another valley at K, 0.15 eV further from the gap, is left out. None of these numbers for the holes counts as a value, since the crystal may distort."]}, "run_times": {"this_property": ["r²SCAN DFPT Γ-point phonons, permittivity and Born charges with their ground state (12 atoms, 75 k-points, further k-points of its own for the field's response): 32 s on 16 vCPUs (Intel Xeon).", "r²SCAN single point with band energies, 4 runs (12 atoms, 75 k-points): from 12 s (bands at 11 k-points) to 24 s (bands at 56 k-points) on 4 vCPUs (Intel Xeon), summing to 65 s.", "Together these used 13 vCPU-minutes."]}}